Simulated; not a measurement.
{"formula": "Ag6Br5F", "space_group": "P3m1", "property": "spin–orbit splittings at the band edges", "method": {"name": "r²SCAN with spin–orbit coupling", "program": "dft", "known_error": "In our tests on 11 semiconductors with no atom heavier than tellurium, r²SCAN's split-off energies were typically 5% under the measured ones (in Carrier and Wei, arXiv:cond-mat/0403409), while its gaps are usually too narrow, and its spin splittings have had only one test against measurement (Sakano et al., arXiv:1205.3005)."}, "notes": ["The bands, and so the gap, were made self-consistent with spin–orbit coupling, with no atom moved.", "The remaining notes are on the crystal's structure and ground state.", "r²SCAN+rVV10 puts Cu's and Ag's filled d levels too high, so such a compound's gap is typically 1 to 2 eV too narrow, and can close."], "caution": "The crystal's structure or ground state is in some doubt; see the notes after the results.", "values": {"r²SCAN_gap_without_the_coupling_eV": 0.86, "r²SCAN_gap_with_the_coupling_eV": 0.81, "valence_top_at": "Γ", "conduction_bottom_at": "Γ", "valence_spin_splitting_meV": 0, "valence_spin_splitting_coefficient_α_eV_Å": "under 0.05", "conduction_spin_splitting_meV": 0, "conduction_spin_splitting_coefficient_α_eV_Å": "under 0.05"}, "structure": {"cell": {"a": 4.275, "c": 19.104}, "sites": [["Ag", "1a", 0, 0, 0], ["Ag", "1a", 0, 0, 0.2912], ["Ag", "1a", 0, 0, 0.6446], ["Ag", "1b", "1/3", "2/3", 0.0876], ["Ag", "1b", "1/3", "2/3", 0.7299], ["Ag", "1c", "2/3", "1/3", 0.3866], ["Br", "1a", 0, 0, 0.147], ["Br", "1a", 0, 0, 0.4368], ["Br", "1a", 0, 0, 0.791], ["Br", "1b", "1/3", "2/3", 0.5855], ["Br", "1b", "1/3", "2/3", 0.9425], ["F", "1c", "2/3", "1/3", 0.2662]], "relaxed_in": "r²SCAN+rVV10", "starting_structure": "a calculated one, made by putting other elements into a structure from the Materials Project or the Crystallography Open Database and relaxing it with the learned potential PET-OMat"}, "ground_state": {"method": "r²SCAN+rVV10", "program": "dft", "energy_above_hull_meV_per_atom": 99, "magnetic_order": "none"}, "notes_on_the_results": {"notes": ["Without the coupling, neither edge is a threefold level that lies clear of the other bands, so no split-off energy is given.", "Spins at the valence edge: the band's two branches lie within 1 meV of each other. Near Γ they have no splitting that is linear in k, or one with a coefficient under 0.05 eV Å.", "Spins at the conduction edge: the band's two branches lie within 1 meV of each other. Near Γ they have no splitting that is linear in k, or one with a coefficient under 0.05 eV Å. The fit gives about 0.015, which is too small to be resolved here.", "The remaining notes are on the crystal's structure and ground state.", "The crystal's relaxation moved far from the starting structure."]}, "run_times": {"this_property": ["r²SCAN single point, 2 runs (12 atoms): 12 s (36 k-points) and 27 s (162 k-points) on 4 vCPUs (Intel Xeon).", "r²SCAN single point with band energies (12 atoms, 144 k-points, bands at 71 k-points): 12 s on 16 vCPUs (Intel Xeon).", "r²SCAN single point with band energies (12 atoms, 144 k-points, bands at 8 k-points): 27 s on 4 vCPUs (Intel Xeon).", "r²SCAN+SOC single point with band energies (12 atoms, 98 k-points, with a search for the band edges over many further k-points): 96 s on 16 vCPUs (Intel Xeon).", "Together these used 33 vCPU-minutes."]}}